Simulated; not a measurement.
{"formula": "NbV2Si", "space_group": "Cmcm", "property": "magnetic ground state among collinear orders", "method": {"name": "r²SCAN", "program": "dft", "known_error": "On metals of V to Ni other than oxides and halides in our tests, it told rightly whether a magnet has a net moment or is an antiferromagnet in 82 of 96, made strong magnets' net moments 14% too large on average, and gave moments to 13 of 22 that have no magnetic order. Its competing phases and elements may have used any of our builds. Put on one zero, their energies agreed within 0.13 meV per atom in nine of ten, but about one magnetic run in fifty ended in another state."}, "structure": {"cell": {"a": 3.306, "b": 9.382, "c": 7.526}, "sites": [["Nb", "4c", 0, 0.0394, 0.25], ["V", "8f", 0, 0.3543, 0.0504], ["Si", "4c", 0, 0.7548, 0.25]], "relaxed_in": "r²SCAN", "starting_structure": "a calculated one from the Alexandria database"}, "values": {"magnetic_order": "none", "kind_of_order_is_decided_in_this_method": true, "net_moment_μB_per_formula_unit": 0.0}, "ground_state": {"method": "r²SCAN", "program": "dft", "energy_above_hull_meV_per_atom": 97}, "notes_on_the_results": {"notes": ["No lower state came from starting with parallel or opposed spins."]}}